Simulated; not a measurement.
{"formula": "RbSeO2F", "space_group": "P2_1/m", "property": "band gap", "method": {"name": "HSE06, without phonons or spin–orbit coupling, but for the values that name the coupling", "program": "dft", "known_error": "In our tests on crystals other than halides to which it gave 4 to 6 eV, HSE06 missed 14 measured band gaps by 0.4 eV on average, nearly always too narrow, and 28 edges of absorption by as much, either way."}, "notes": ["Coordinates of k are in the reciprocal axes of the conventional cell."], "values": {"band_gap_eV": 4.96, "gap_type": "indirect, but nearly direct", "valence_top_at": "zone-boundary point k = (0.5, 0, −0.5)", "conduction_bottom_at": "zone-boundary point k = (0.5, 0, 0)", "least_direct_gap_eV": 4.97, "least_direct_gap_at": "zone-boundary point k = (0.5, 0, −0.5)", "band_gap_with_spin_orbit_eV": 4.96}, "structure": {"cell": {"a": 4.665, "b": 6.206, "c": 7.306, "beta": 106.83}, "sites": [["Rb", "2e", 0.1691, 0.25, 0.32], ["Se", "2e", 0.4136, 0.25, 0.8508], ["O", "4f", 0.3432, 0.0372, 0.7118], ["F", "2e", 0.8356, 0.25, 0.9041]], "relaxed_in": "r²SCAN", "starting_structure": "a calculated one, made by putting other elements into a structure from the Materials Project or the Crystallography Open Database and relaxing it with the learned potential PET-OMat"}, "ground_state": {"method": "r²SCAN", "program": "dft", "energy_above_hull_meV_per_atom": 0, "band_gap_eV": 3.93, "magnetic_order": "none"}, "notes_on_the_results": {"notes": ["Spin–orbit coupling doesn't change the gap in r²SCAN on this structure, and so is taken not to change HSE06's."]}, "run_times": {"this_property": ["HSE06 single point with band energies (10 atoms, 36 k-points, bands at 8 k-points): 19 s on 16 vCPUs (Intel Xeon).", "r²SCAN+SOC single point with band energies (10 atoms, 48 k-points, with a search for the band edges over many further k-points): 5 s on 16 vCPUs (AMD EPYC).", "Together these used 6.4 vCPU-minutes.", "Of these, the runs added for a study of the band edges with spin–orbit coupling (methods run: r²SCAN+SOC) used 80 vCPU-seconds.", "A calculation may also rest on runs that weren't added for it."]}}